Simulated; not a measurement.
{"material": "amorphous Zn₅₁In₃₃Mg₁₆ oxide", "nominal_atomic_percent": {"In": 15.24, "Mg": 7.39, "O": 53.81, "Zn": 23.56}, "how_its_cells_were_made": "The learned potential PET-MAD-S 1.6 cooled 6 melts of about 101 atoms (starting temperature 2700 to 3200 K) at 60 to 71 K/ps, with its pressure corrected to DFT's, to 45% of their starting temperature, and then to 300 K in a few ps. VASP, in r²SCAN+rVV10 without spin, then relaxed each glass's atoms and volume at 0 K. Springs kept the hot anions from pairing. So fast a quench leaves more disorder than a real glass has, and the composition may really crystallise or unmix.", "cell": "Number 1 of 6. One cell's values scatter about the glass's.", "atoms_in_the_cell": {"In": 16, "Mg": 7, "O": 55, "Zn": 24}, "structure": {"method": "A learned potential's quench, last relaxed in r²SCAN+rVV10 by our DFT code.", "cubic_cell_side_angstrom": 10.809, "positions_angstrom": {"In": [[3.33, 5.33, 8.88], [1.02, 0.4, 10.29], [6.61, 8.17, 4.51], [3.11, 0.41, 2.08], [3.58, 0.73, 8.44], [9.1, 1.9, 9.61], [2.31, 5.72, 3.39], [0.3, 8.78, 2.0], [9.91, 4.89, 3.7], [3.74, 3.09, 5.91], [5.94, 0.92, 5.3], [9.91, 7.61, 5.24], [7.63, 6.77, 7.29], [0.21, 7.14, 8.48], [4.4, 2.73, 10.63], [6.44, 0.29, 9.78]], "Mg": [[8.88, 2.24, 4.28], [1.78, 3.68, 1.09], [1.0, 9.88, 7.55], [8.69, 10.47, 6.72], [0.43, 1.93, 6.87], [6.86, 5.24, 3.6], [7.38, 2.9, 1.67]], "O": [[10.18, 9.25, 3.81], [7.05, 9.36, 10.79], [2.76, 2.43, 2.34], [3.8, 4.47, 4.32], [10.65, 1.47, 3.56], [9.57, 7.97, 0.97], [8.0, 0.67, 5.17], [0.37, 9.23, 9.33], [5.25, 2.03, 8.79], [5.91, 2.94, 5.76], [1.68, 2.98, 5.71], [4.87, 9.97, 8.9], [9.66, 0.26, 10.76], [7.45, 6.21, 0.34], [1.15, 10.56, 1.47], [4.8, 7.43, 0.26], [3.39, 7.17, 4.78], [10.59, 0.17, 6.37], [5.87, 4.12, 2.13], [2.57, 7.19, 9.54], [1.96, 7.6, 2.27], [10.24, 2.98, 8.22], [5.08, 4.65, 10.12], [7.16, 9.41, 2.89], [7.44, 4.68, 8.05], [9.61, 6.08, 6.84], [8.13, 8.58, 6.05], [8.75, 7.62, 9.02], [0.8, 4.28, 2.7], [3.18, 0.9, 10.65], [0.07, 5.65, 9.97], [8.72, 6.64, 3.7], [4.34, 4.66, 7.19], [5.96, 1.47, 0.67], [2.3, 10.26, 3.99], [0.32, 2.42, 0.25], [0.48, 8.25, 6.65], [2.49, 3.71, 9.93], [3.13, 5.24, 1.5], [5.78, 7.41, 8.19], [6.48, 6.25, 5.44], [5.04, 1.26, 3.44], [0.63, 6.11, 4.67], [5.37, 9.62, 5.47], [2.98, 9.16, 7.13], [8.22, 1.22, 2.44], [6.12, 6.97, 2.73], [8.13, 3.27, 10.72], [4.34, 9.6, 2.2], [1.72, 5.81, 7.43], [7.99, 0.55, 8.39], [3.96, 1.05, 6.37], [1.54, 0.89, 8.27], [8.23, 3.83, 3.27], [9.91, 3.55, 5.5]], "Zn": [[4.51, 3.13, 3.01], [5.17, 5.66, 1.17], [6.33, 0.35, 2.25], [5.98, 3.49, 7.63], [9.2, 9.25, 10.16], [9.06, 4.18, 7.13], [2.74, 6.92, 0.62], [3.32, 8.55, 3.41], [5.78, 8.62, 1.45], [0.49, 10.72, 4.58], [9.27, 6.29, 10.6], [0.73, 4.76, 6.15], [5.04, 8.88, 7.22], [0.54, 3.82, 9.57], [4.05, 8.38, 9.54], [8.01, 7.42, 2.01], [1.34, 2.67, 3.77], [3.37, 10.21, 5.52], [10.12, 1.32, 1.65], [2.23, 7.44, 6.32], [8.65, 10.45, 3.55], [7.04, 4.63, 9.99], [6.73, 7.63, 9.93], [4.63, 5.83, 5.6]]}}, "density": {"method": "The volume that VASP's r²SCAN+rVV10 gave after the learned potential's quench.", "known_error": "It was 4% from the measured density (root mean square) in 45 oxide glasses and dense films.", "g_per_cm3": 5.86}, "thermal_conductivity": {"method": "Calculated by the harmonic theory of Allen and Feldman, in r²SCAN+rVV10 without spin, by our plane-wave PAW DFT code. That relaxed the cell's atoms again at its volume, to 0.003 eV/Å, and found its force constants by perturbation theory, at 500 eV and Γ. They were interpolated to 4×4×4 wavevectors, with the long-ranged forces of the Born charges. A mode's diffusivity sums its couplings to the others by the heat flux, and we gave that sum's delta function a Gaussian's standard deviation of 0.99 meV, which is four spacings of the lower half of the modes. The modes have Bose–Einstein statistics, and the structure is frozen at every temperature. Anharmonicity, the long free paths of sound waves, any electrons' heat and a film's interfaces are left out.", "known_error": "It usually reads low, and it failed its check on films. For about 55 bulk oxide glasses at room temperature, it gave a median 0.8 of the measured value, and 0.65 to 1.1 for eight in ten. About a quarter of those were measured as diffusivities, which we multiplied by our own heat capacities. For 19 oxide and nitride films the median was 0.8 too, but that range was 0.5 to 1.6, and it predicted the changes between one laboratory's films no better than assuming none. In–Zn and In–Ga–Zn oxides read 0.45 to 0.75, and no oxide of Hf or Zr could be checked. Other temperatures are nearly unchecked, and the cold values can be much lower still, as Si₃N₄'s was at 100 K.", "at_300_k_w_per_m_k": 0.794, "along_x_y_and_z_at_300_k_w_per_m_k": [0.795, 0.821, 0.765], "by_temperature_w_per_m_k": {"100 K": 0.44, "150 K": 0.583, "200 K": 0.682, "250 K": 0.749, "300 K": 0.794, "400 K": 0.847, "500 K": 0.876, "600 K": 0.892}}, "dielectric_response": {"method": "Perturbation theory in r²SCAN+rVV10 by our DFT code, on a shifted 2×2×2 mesh, with the ions' part from the harmonic modes at Γ. One soft mode can dominate that part in a cell.", "known_error": "These weren't themselves checked against measurements. In 356 oxide cells both constants were a median 2% above those of a method in VASP, whose static constant erred by about 25% against measured oxides. That one was 1.6 to 1.8 times too high for five of nine films with much La or Zr, and only 0.4 to 0.6 of the four highest measured constants, those of Nb₂O₅, SrTa₂O₆, LaLuO₃ and a bismuth borate.", "electronic_dielectric_constant": 4.3, "static_dielectric_constant": 14.0, "mean_born_charges_e": {"In": 3.15, "Mg": 2.07, "O": -2.09, "Zn": 2.09}}, "run_times": ["r²SCAN+rVV10 relaxation, perturbation theory with a field and Allen–Feldman sums in our DFT code (102 atoms): 746 s on 16 vCPUs (AMD EPYC)."]}